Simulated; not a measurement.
{"formula": "Ag3IrO4", "space_group": "P4_122", "property": "refractive index and optical absorption", "method": {"name": "r²SCAN by independent particles, moved to HSE06's gap, without excitons, local fields, phonons or spin–orbit coupling", "program": "dft", "known_error": "Our tests don't cover a spectrum that fails its checks."}, "notes": ["The remaining notes are on the crystal's structure and ground state.", "With spin–orbit coupling a gap in r²SCAN is usually too narrow, so it needn't be nearer the real one than the gap without.", "The magnetic orders were compared without spin–orbit coupling, which is strong on Ir, and can change which is lowest.", "r²SCAN can choose the wrong magnetic order, or give one to a crystal that really has none."], "caution": "Some of these results are doubtful; see the notes after them.", "values": {"refractive_index_at_589_nm": null, "onset_of_direct_absorption_at_1_per_μm_eV": null}, "structure": {"cell": {"a": 7.225, "c": 8.277}, "sites": [["Ag", "4a", 0, 0.186, 0], ["Ag", "4a", 0, 0.7513, 0], ["Ag", "4b", 0.5, 0.7984, 0], ["Ir", "4b", 0.5, 0.2779, 0], ["O", "8d", 0.0852, 0.3122, 0.7404], ["O", "8d", 0.3072, 0.473, 0.9858]], "relaxed_in": "r²SCAN", "starting_structure": "a calculated one from the Alexandria database"}, "ground_state": {"method": "r²SCAN", "program": "dft", "energy_above_hull_meV_per_atom": 54, "magnetic_order": "antiferromagnetic"}, "notes_on_the_results": {"notes": ["The unshifted direct gap is under 0.15 eV. The dipoles grow as one over that gap, and a shift doesn't shrink them, so the absorption near the edge can be far too high. So none of the figures in these notes is given as a value.", "Optical spectrum by independent particles, in the DFT code with r²SCAN, without excitons, local fields, phonons or spin–orbit coupling. Every transition is moved up by 0.92 eV, which makes the least direct gap 1.03 eV, as in HSE06. The band gap in HSE06 is 0.98 eV, and without phonons nothing is absorbed between the two.", "The transition across r²SCAN's least direct gap is forbidden or nearly so: its Kane energy 2|p|²/m is under 0.01 eV. No transition at that point up to 3.0 eV higher has a mean Kane energy of 1 eV.", "Averaged over polarisations, absorption reaches 1 per μm (10⁴ cm⁻¹) at 1.04 eV, which is 0.06 eV above the band gap of 0.98 eV, and 10 per μm at 1.20 eV. At 589 nm (2.10 eV) it is 40 per μm.", "The polarisations' onsets lie close together: their spread, from where one reaches 1 per μm to where all do, is 0.02 eV.", "Up to 8 eV, the mean ε₂, smoothed by 0.1 eV, has peaks of 31 at 1.4 eV, 9.5 at 2.6 eV, 5.0 at 3.7 eV and 5.2 at 6.5 eV.", "With the ions held, the mean permittivity is 15.87 in the static limit, for a long-wave index of 3.98 and a birefringence of 0.836. At 589 nm the mean refractive index is 2.00 (2.37 across c and 1.34 along c), with a birefringence of 1.025. That photon's energy lies above the direct gap, so the index there is the real part of a complex one, and can change fast with the wavelength. The mean index rises by 0.5888 from 656 to 486 nm, for an Abbe number of 1.7, which doesn't count, since the crystal absorbs at or near those wavelengths.", "Sunlight (AM1.5G) offers 49.4 mA/cm² above the band gap of 0.98 eV, of which a film 500 nm thick on a mirror, with no reflection at its front, absorbs 46.2 by direct transitions. With only the radiative loss of a perfect absorber with that gap, the film's efficiency would be 29.3%.", "The shift exceeds the gap that it corrects, so the strength of the absorption near the edge is uncertain. In a magnet one shift for all transitions is crude, and those within an ion's own shell, which colour many such crystals, are missing. If p, d or f levels of Ir form a band edge, spin–orbit coupling mixes them, which can brighten a weak or forbidden transition, though not one that parity forbids.", "HSE06 can hold up moments and open a false gap in a compound of a 4d or 5d metal that is really a metal, as many ruthenates and molybdates are.", "The remaining notes are on the crystal's structure and ground state.", "Without a U, the gap in r²SCAN of a compound with moments on an open d shell can be several times too narrow."]}, "run_times": {"this_property": ["HSE06 single point with band energies, 2 runs (64 atoms, 4 k-points, bands at 3 k-points, spin-polarised): 82 to 97 s each on 32 vCPUs (AMD EPYC).", "PBEsol+U single point, 2 runs (64 atoms, 4 k-points, spin-polarised): 31 to 37 s each on 4 vCPUs (AMD EPYC).", "PBEsol+U search for the lowest filling of the orbitals (64 atoms, 4 k-points, spin-polarised, light settings): 3.0 min on 16 vCPUs (AMD EPYC).", "r²SCAN single point with independent-particle optics (64 atoms, 108 k-points, 618 bands, k·p interpolation between the k-points, spin-polarised): 8.0 min on 16 vCPUs (AMD EPYC).", "r²SCAN single point with independent-particle optics (64 atoms, 108 k-points, 1 k-point for the optics, 113 empty bands, spin-polarised): 8.4 min on 16 vCPUs (AMD EPYC).", "Together these used 6.9 vCPU-hours."]}}